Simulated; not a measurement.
{"formula": "C34H22N6O14Zn4", "space_group": "P-1", "property": "orbital make-up of the electronic states", "method": {"name": "r²SCAN+rVV10, with Löwdin's projections of the states", "program": "our DFT code", "known_error": "In our tests on 61 crystals, our DFT code and VASP agreed within 0.05 eV on a centre and 1 point on a share nine times in ten, but another choice of orbitals often changes a share by 10 to 60% of itself, and typically moves a centre by 0.1 eV, or by 0.3 for an early metal's d and 0.7 for a metal's p."}, "notes": ["Our DFT code projects the states on free atoms' orbitals, made orthogonal by Löwdin's method, and our own script averages over energy, so counts and shares are approximate.", "A shell's centre is the mean energy of the middle 80% of its filled states, over all its element's atoms, and its marks are the means around their 10% and 90% points. Its count includes its share of the bonds, so a formally empty shell has one too.", "In our tests against measurement (in arXiv:1505.05245 and arXiv:2007.11150), r²SCAN put the d states of Zn and Cd 1.6 to 3.2 eV too high.", "Energies are from the valence-band top, and states are counted down to −12 eV, or −17 for Zn 3d. A shell may have gaps between its marks, so its centre is a mean and needn't be a level. Weight in a distant band can pull a mark far out, and the centre too.", "The shares of the highest filled and the lowest empty state are means over any states that are degenerate with them. Those within 0.3 eV can differ, since a flatter band nearby can outweigh that state.", "The rest of the states lies in shells that aren't named, such as most elements' outer s, or in no orbital, as between the atoms. Most metals' empty p shells aren't projected on, so their neighbours' counts and shares take in part of that weight.", "The remaining notes are on the crystal's structure and ground state.", "The gap in r²SCAN+rVV10 is typically 20 to 30% too narrow, by our tests."], "caution": "Some of these results are doubtful; see the notes after them.", "structure": {"cell": {"a": 9.001, "b": 8.951, "c": 11.217, "alpha": 102.58, "beta": 112.89, "gamma": 99.58}, "sites": [["Zn", "2i", 0.0169, 0.3292, 0.0069], ["Zn", "2i", 0.156, 0.4304, 0.8177], ["C", "2i", 0.0217, 0.923, 0.5947], ["C", "2i", 0.0176, 0.1617, 0.2178], ["C", "2i", 0.1208, 0.7159, 0.693], ["C", "2i", 0.1395, 0.0993, 0.5032], ["C", "2i", 0.1619, 0.0208, 0.5997], ["C", "2i", 0.1795, 0.7988, 0.2842], ["C", "2i", 0.2667, 0.1911, 0.9653], ["C", "2i", 0.3335, 0.4667, 0.4769], ["C", "2i", 0.3456, 0.9018, 0.3957], ["C", "2i", 0.3756, 0.4873, 0.3738], ["C", "2i", 0.3792, 0.9755, 0.0471], ["C", "2i", 0.3887, 0.0935, 0.9849], ["C", "2i", 0.414, 0.4548, 0.7174], ["C", "2i", 0.4185, 0.8656, 0.5164], ["C", "2i", 0.4285, 0.0375, 0.3802], ["C", "2i", 0.4575, 0.4789, 0.6044], ["C", "2i", 0.4896, 0.8821, 0.0624], ["O", "2i", 0.0939, 0.6914, 0.3065], ["O", "2i", 0.1518, 0.5218, 0.9995], ["O", "2i", 0.1364, 0.8288, 0.1719], ["O", "2i", 0.1947, 0.2039, 0.0424], ["O", "2i", 0.2419, 0.2499, 0.8692], ["O", "2i", 0.2612, 0.4475, 0.6938], ["O", "2i", 0.4773, 0.5565, 0.1781], ["N", "2i", 0.0199, 0.7274, 0.8389], ["N", "2i", 0.0445, 0.8349, 0.6895], ["N", "2i", 0.1064, 0.6502, 0.7826], ["H", "2i", 0.0831, 0.0779, 0.1934], ["H", "2i", 0.1791, 0.6793, 0.6284], ["H", "2i", 0.204, 0.4444, 0.4607], ["H", "2i", 0.2455, 0.1787, 0.5051], ["H", "2i", 0.2669, 0.5489, 0.0712], ["H", "2i", 0.2855, 0.0382, 0.6794], ["H", "2i", 0.2799, 0.4799, 0.2758], ["H", "2i", 0.2829, 0.9556, 0.0813], ["H", "2i", 0.3542, 0.7604, 0.5279], ["H", "2i", 0.3726, 0.0676, 0.2873], ["H", "2i", 0.4824, 0.7884, 0.109]], "relaxed_in": "r²SCAN+rVV10", "starting_structure": "a measured one from the Crystallography Open Database"}, "values": {"filled_shells": {"Zn 3d": {"electrons_per_atom": 10.0, "centre_eV": -4.21, "lower_mark_eV": -5.6, "upper_mark_eV": -2.3}, "C 2p": {"electrons_per_atom": 2.6, "centre_eV": -4.86, "lower_mark_eV": -9.7, "upper_mark_eV": -0.9}, "O 2p": {"electrons_per_atom": 4.9, "centre_eV": -3.09, "lower_mark_eV": -7.1, "upper_mark_eV": -0.4}, "N 2p": {"electrons_per_atom": 3.3, "centre_eV": -5.48, "lower_mark_eV": -10.9, "upper_mark_eV": -2.0}, "H 1s": {"electrons_per_atom": 0.7, "centre_eV": -6.04, "lower_mark_eV": -9.9, "upper_mark_eV": -2.9}}, "shares_within_0.3_eV_of_the_valence_band_top_percent": {"O 2p": 74, "C 2p": 13, "Zn 3d": 7, "N 2p": 2, "the rest": 3}, "shares_within_0.3_eV_of_the_conduction_band_bottom_percent": {"C 2p": 75, "O 2p": 20, "H 1s": 1, "the rest": 4}, "shares_of_the_highest_filled_state_percent": {"O 2p": 61, "Zn 3d": 15, "C 2p": 15, "N 2p": 4, "H 1s": 1, "the rest": 5}, "shares_of_the_lowest_empty_state_percent": {"C 2p": 75, "O 2p": 19, "the rest": 4}}, "ground_state": {"method": "r²SCAN+rVV10", "program": "our DFT code", "energy_above_hull_meV_per_atom": 201, "magnetic_order": "none"}, "notes_on_the_results": {"notes": ["What a shell has below the lowest energy that is counted, as in the 2s bands of N, O and F, is left out, so its count can be short. That limit may run through a band here, so the marks and centres of N 2p may depend on it."]}, "run_times": {"this_property": ["Our DFT code, r²SCAN+rVV10 single point with density of states (80 atoms, 36 k-points, 294-point k-mesh for the density of states): 6.3 min on 16 vCPUs (AMD EPYC)."]}}